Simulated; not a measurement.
{"formula": "LaPtSb", "space_group": "P6_3mc", "property": "orbital make-up of the electronic states", "method": {"name": "r²SCAN+rVV10, with Löwdin's projections of the states", "program": "our DFT code", "known_error": "In our tests on 61 crystals, our DFT code and VASP agreed within 0.05 eV on a centre and 1 point on a share nine times in ten, but another choice of orbitals often changes a share by 10 to 60% of itself, and typically moves a centre by 0.1 eV, or by 0.3 for an early metal's d and 0.7 for a metal's p."}, "notes": ["Our DFT code projects the states on free atoms' orbitals, made orthogonal by Löwdin's method, and our own script averages over energy, so counts and shares are approximate.", "A shell's centre is the mean energy of the middle 80% of its filled states, over all its element's atoms, and its marks are the means around their 10% and 90% points. Its count includes its share of the bonds, so a formally empty shell has one too.", "Energies are from the Fermi level, and states are counted down to −12 eV, or −17 for La 5d, Sb 5s and Sb 5p. A shell may have gaps between its marks, so its centre is a mean and needn't be a level. Weight in a distant band can pull a mark far out, and the centre too.", "Densities of states are of both spins, and are converged to about 5%, except beside narrow peaks and in dips. Those at the Fermi level are averaged over about 0.1 eV, so beside a steep edge they take in its tail.", "The rest of the states lies in shells that aren't named, such as most elements' outer s, or in no orbital, as between the atoms. Most metals' empty p shells aren't projected on, so their neighbours' counts and shares take in part of that weight.", "The d shell of La is wide enough to take in part of the neighbours' states, so its weight in the filled states and at the Fermi level can be too high.", "The f shell of La is empty in the free atom, so its count is mixed in from other states, and its weight in the filled states and at the Fermi level depends much on the projection.", "These states are calculated without spin–orbit coupling, which would split Pt 5d and Sb 5p."], "structure": {"cell": {"a": 4.566, "c": 8.343}, "sites": [["La", "2a", 0, 0, 0], ["Pt", "2b", "1/3", "2/3", 0.2237], ["Sb", "2b", "1/3", "2/3", 0.7582]], "relaxed_in": "r²SCAN+rVV10", "starting_structure": "a calculated one from the Alexandria database"}, "values": {"filled_shells": {"La 5d": {"electrons_per_atom": 2.0, "centre_eV": -3.06, "lower_mark_eV": null, "upper_mark_eV": -1.0}, "La 4f": {"electrons_per_atom": 0.2, "centre_eV": -2.16, "lower_mark_eV": -4.9, "upper_mark_eV": -0.7}, "Pt 5d": {"electrons_per_atom": 9.1, "centre_eV": -3.56, "lower_mark_eV": -5.0, "upper_mark_eV": -1.9}, "Sb 5s": {"electrons_per_atom": 1.5, "centre_eV": -10.23, "lower_mark_eV": -10.7, "upper_mark_eV": -6.0}, "Sb 5p": {"electrons_per_atom": 3.6, "centre_eV": -3.4, "lower_mark_eV": -5.7, "upper_mark_eV": -1.1}}, "states_at_the_fermi_level_per_eV_per_atom": 0.2, "mean_states_per_eV_per_atom_in_ranges_from_the_fermi_level": {"−1.5 to 0 eV": 0.53, "−0.3 to 0 eV": 0.11, "0 to 0.3 eV": 0.49, "0 to 1.5 eV": 0.5}, "shares_at_the_fermi_level_percent": {"La 5d": 57, "Sb 5p": 13, "Pt 5d": 9, "La 4f": 5, "Sb 5s": 1, "the rest": 15}, "states_at_the_fermi_level_per_eV_per_atom_of_its_element": {"La 5d": 0.35, "La 4f": 0.032, "Pt 5d": 0.055, "Sb 5s": 0.005, "Sb 5p": 0.078}}, "ground_state": {"method": "r²SCAN+rVV10", "program": "our DFT code", "energy_above_hull_meV_per_atom": 0, "magnetic_order": "none"}, "notes_on_the_results": {"notes": ["Part of La 5d lies far down, among the s bands, which pull its lower mark down to −7.8 eV, so that isn't given as a value.", "Within 1.5 eV of the Fermi level the density of states, per eV and atom and averaged over about 0.1 eV, is highest (1.53) at −1.15 eV. It stays above half of that from −1.43 to −0.98 eV. Within 1.5 eV of the Fermi level it is lowest (0.089) at −0.25 eV."]}, "run_times": {"this_property": ["Our DFT code, r²SCAN+rVV10 single point with density of states (6 atoms, 405 k-points, 2,312-point k-mesh for the density of states): 20 s on 16 vCPUs (AMD EPYC)."]}}